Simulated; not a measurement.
{"formula": "SrPb2US6", "space_group": "R3", "property": "Bader charges", "method": {"name": "r²SCAN+rVV10, with Bader's analysis of the density", "program": "our DFT code", "known_error": "In our tests on over 100 crystals, our DFT code's and VASP's mean charges of an element differed by 0.01 e in the median, and by about 0.3 e at most, in perchlorates, where our DFT code's match a calculation with all the electrons."}, "notes": ["A Bader charge is not an oxidation state: in a salt it's usually smaller, and in an alloy it also counts how the atoms share the space.", "Our own script averages the atoms' charges, and gives any maximum of the density on a bond between two like atoms of a non-metal or metalloid to those atoms.", "The values leave out spin–orbit coupling.", "The remaining notes are on the crystal's structure and ground state.", "The ground state's two gaps alone don't show whether spin–orbit coupling has inverted the bands.", "Without spin–orbit coupling, the gap in r²SCAN+rVV10 of a compound of Pb, Bi or Po can be far wider than the real one, as it is in PbTe and Bi₂Te₃.", "With spin–orbit coupling a gap in r²SCAN+rVV10 is usually too narrow, unless the bands are inverted, so it needn't be nearer the real one than the gap without."], "structure": {"cell": {"a": 7.23, "c": 18.391}, "sites": [["Sr", "3a", 0, 0, 0], ["Pb", "3a", 0, 0, 0.2053], ["Pb", "3a", 0, 0, 0.7161], ["U", "3a", 0, 0, 0.5106], ["S", "9b", 0.0037, 0.7241, 0.5982], ["S", "9b", 0.0605, 0.3479, 0.1035]], "relaxed_in": "r²SCAN+rVV10", "starting_structure": "a calculated one from the Alexandria database"}, "values": {"mean_charges_e": {"Sr": 1.55, "Pb": 1.12, "U": 2.2, "S": -1.0}, "mean_basin_volumes_Å3": {"Sr": 19.1, "Pb": 25.7, "U": 17.6, "S": 31.5}}, "ground_state": {"method": "r²SCAN+rVV10", "program": "our DFT code", "energy_above_hull_meV_per_atom": 87, "magnetic_order": "none"}, "run_times": {"this_property": ["Our DFT code, r²SCAN+rVV10 single point with Bader charges (10 atoms, 5×5×5 k-mesh): 53 s on 4 vCPUs (Intel Xeon)."]}}